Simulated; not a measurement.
{"formula": "AuBr2", "space_group": "P-1", "property": "band gap", "method": {"name": "HSE06, without phonons or spin–orbit coupling, but for the values that name the coupling", "program": "dft", "known_error": "In our one test on a compound with trivalent Cu, Ag or Au, the mixed-valent AgO, HSE06's gap was a few tenths of an eV narrower than the measured one, though it often overstates other metals' gaps between d levels."}, "notes": ["HSE06's band edges were sought on its k-mesh, at points where the ground state's bands lie at or near their edges, and where its own levels pointed to a narrower gap. So a place that symmetry doesn't fix is usually taken from those bands, and is only rough.", "The change that spin–orbit coupling makes to the gap is from HSE06 made self-consistent with it.", "Coordinates of k are in the reciprocal axes of the conventional cell."], "caution": "The crystal's structure or ground state is in some doubt; see the notes after the results.", "structure": {"cell": {"a": 6.916, "b": 7.201, "c": 7.234, "alpha": 70.55, "beta": 92.26, "gamma": 92.49}, "sites": [["Au", "2i", 0.0034, 0.2314, 0.4814], ["Au", "2i", 0.2574, 0.8848, 0.942], ["Br", "2i", 0.1894, 0.5751, 0.2113], ["Br", "2i", 0.2249, 0.0741, 0.1641], ["Br", "2i", 0.2968, 0.6917, 0.7182], ["Br", "2i", 0.3151, 0.2003, 0.6571]], "relaxed_in": "r²SCAN+rVV10", "starting_structure": "a guess, made by putting other elements into another crystal's structure, and relaxing or resizing it with learned potentials"}, "values": {"band_gap_eV": 1.14, "gap_type": "indirect", "valence_top_at": "near k = (0.19, 0.13, −0.11)", "conduction_bottom_at": "zone-boundary point k = (0, 0.5, 0.5)", "least_direct_gap_eV": 1.46, "least_direct_gap_at": "near k = (−0.02, 0.25, 0.26)", "band_gap_with_spin_orbit_eV": 1.13, "least_direct_gap_with_spin_orbit_eV": 1.45}, "ground_state": {"method": "r²SCAN+rVV10", "program": "dft", "energy_above_hull_meV_per_atom": 2, "band_gap_eV": 0.72, "band_gap_with_spin_orbit_eV": 0.7, "magnetic_order": "none"}, "notes_on_the_results": {"notes": ["In hindsight, the test on AgO probably shows no error of HSE06's.", "The remaining notes are on the crystal's structure and ground state.", "Learned potentials relaxed some other structures of this formula and put them higher, and DFT didn't calculate them, so one may still be lower."]}, "run_times": {"this_property": ["HSE06 single point with band energies (12 atoms, 48 k-points, bands at 9 k-points): 16 s on 32 vCPUs (AMD EPYC).", "HSE06 single point with band energies (12 atoms, 12 k-points, bands at 4 k-points): 21 s on 16 vCPUs (Intel Xeon).", "HSE06+SOC single point with band energies (12 atoms, 12 k-points, bands at 4 k-points): 2.5 min on 16 vCPUs (Intel Xeon).", "Together these used 55 vCPU-minutes."]}}